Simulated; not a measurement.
{"formula": "Sc6Rh5Pd", "space_group": "Immm", "property": "electric field gradients and quadrupole couplings", "method": {"name": "r²SCAN", "program": "our DFT code", "known_error": "In our tests on 74 crystals, 83 quadrupole couplings of various elements lay typically 10% from the measured ones, and within 25% four times in five, though small ones can be far off."}, "notes": ["The gradients are for atoms at rest. Vzz is the tensor's principal value of largest size. A coupling is the size of eQVzz/h, for the isotope's tabulated quadrupole moment Q (Stone, IAEA, INDC(NDS)-0833, 2021). A site's number counts its element's sites in the structure's order.", "The gradient at Pd is what is left of large parts that cancel. In our repeats of gradients over 0.3 × 10²¹ V/m² that passed our other checks, our DFT code's and VASP's sizes differed by over a quarter at 3 of 36 sites of Pd and 12 of 55 of Pt."], "caution": "Some of these results are doubtful; see the notes after them.", "structure": {"cell": {"a": 4.567, "b": 6.431, "c": 13.693}, "sites": [["Sc", "4g", 0, 0.2461, 0], ["Sc", "8l", 0, 0.2519, 0.3317], ["Rh", "2b", 0, 0.5, 0.5], ["Rh", "4i", 0, 0, 0.1661], ["Rh", "4j", 0.5, 0, 0.3335], ["Pd", "2c", 0.5, 0.5, 0]], "relaxed_in": "r²SCAN", "starting_structure": "a calculated one from the Alexandria database"}, "values": {"sites": {"Sc1": {"Vzz_1e21_V_per_m2": -0.46, "asymmetry": 0.8, "Vzz_axis": "along c", "isotope": "45Sc", "quadrupole_coupling_size_MHz": 2.47, "highest_NQR_line_MHz": 0.494}, "Sc2": {"Vzz_1e21_V_per_m2": 0.31, "asymmetry": 0.87, "Vzz_axis": "along its bonds to Pd and Rh", "isotope": "45Sc", "quadrupole_coupling_size_MHz": 1.63, "highest_NQR_line_MHz": 0.32}, "Rh1": {"Vzz_1e21_V_per_m2": 1.42, "asymmetry": 0.67}, "Rh2": {"Vzz_1e21_V_per_m2": 0.36, "asymmetry": 0.59}, "Rh3": {"Vzz_1e21_V_per_m2": -1.1, "asymmetry": 0.38}, "Pd": {"Vzz_1e21_V_per_m2": -0.36, "asymmetry": 0.52, "isotope": "105Pd", "quadrupole_coupling_size_MHz": 5.68, "highest_NQR_line_MHz": 1.63}}}, "ground_state": {"method": "r²SCAN", "program": "our DFT code", "energy_above_hull_meV_per_atom": 10, "magnetic_order": "none"}, "notes_on_the_results": {"notes": ["At Sc1, a coarser mesh of k-points changes the gradient by 9%.", "At Sc2, a coarser mesh of k-points changes the gradient by 13%.", "At Rh1, Rh2, Rh3 and Pd, a coarser mesh of k-points may change the gradient by up to a quarter, or by 0.04 × 10²¹ V/m² where it is small.", "Where the asymmetry is near 1, Vzz's sign and axis say little."]}, "run_times": {"this_property": ["Our DFT code, r²SCAN single point with electric field gradients, 2 runs (12 atoms): 12 s (480 k-points) and 22 s (960 k-points) on 16 vCPUs (AMD EPYC)."]}}